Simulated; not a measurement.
{"formula": "Ta2NbRu3", "space_group": "P4/mmm", "property": "electric field gradients and quadrupole couplings", "method": {"name": "r²SCAN", "program": "dft", "known_error": "In our tests on 74 crystals, 83 quadrupole couplings of various elements lay typically 10% from the measured ones, and within 25% four times in five, though small ones can be far off."}, "notes": ["The gradients are for atoms at rest. Vzz is the tensor's principal value of largest size. A coupling is the size of eQVzz/h, for the isotope's tabulated quadrupole moment Q (Stone, IAEA, INDC(NDS)-0833, 2021). A site's number counts its element's sites in the structure's order.", "Spin–orbit coupling is left out, which can move the gradients at and beside Ta. In our tests it moved some heavy elements' by next to nothing, and Bi's in Bi₂Se₃ by over half."], "caution": "Some of these results are doubtful; see the notes after them.", "structure": {"cell": {"a": 3.063, "c": 10.171}, "sites": [["Ta", "2g", 0, 0, 0.3349], ["Nb", "1a", 0, 0, 0], ["Ru", "1d", 0.5, 0.5, 0.5], ["Ru", "2h", 0.5, 0.5, 0.1885]], "relaxed_in": "r²SCAN", "starting_structure": "a calculated one from the Alexandria database"}, "values": {"sites": {"Ta": {"Vzz_1e21_V_per_m2": 7.01, "asymmetry": 0.0, "isotope": "181Ta", "quadrupole_coupling_size_MHz": 537, "highest_NQR_line_MHz": 115}, "Nb": {"Vzz_1e21_V_per_m2": -1.59, "asymmetry": 0.0, "Vzz_axis": "along c", "isotope": "93Nb", "quadrupole_coupling_size_MHz": 12.3, "highest_NQR_line_MHz": 2.05}, "Ru1": {"Vzz_1e21_V_per_m2": null}, "Ru2": {"Vzz_1e21_V_per_m2": -1.89, "asymmetry": 0.0, "isotope": "101Ru", "quadrupole_coupling_size_MHz": 21.0, "highest_NQR_line_MHz": 6.29}}}, "ground_state": {"method": "r²SCAN", "program": "dft", "energy_above_hull_meV_per_atom": 46, "magnetic_order": "none"}, "notes_on_the_results": {"notes": ["In 10²¹ V/m², Vzz comes out as +0.07 (asymmetry 0.00) at Ru1. That isn't given as a value, since it changes much with the k-points.", "By Löwdin's projections, Nb's d orbitals hold 4.17 electrons, and dxy + dx²−y² − (dxz + dyz)/2 − dz² is 0.00, with z along the axis of Vzz. These counts move charge from anions to cations, so they compare only between sites with like neighbours, and to about 0.03 electron. A positive imbalance makes Vzz more positive, but uneven p orbitals, which aren't counted, often outweigh it.", "At Ta and Ru2, a coarser mesh of k-points may change the gradient by up to a quarter, or by 0.04 × 10²¹ V/m² where it is small."]}, "run_times": {"this_property": ["r²SCAN single point with electric field gradients (6 atoms, 4,332 k-points): 6 s on 16 vCPUs (AMD EPYC).", "r²SCAN single point with electric field gradients (6 atoms, 1,936 k-points): 35 s on 4 vCPUs (Intel Xeon).", "r²SCAN single point (6 atoms, 972 k-points): 31 s on 4 vCPUs (Intel Xeon).", "Together these used 6.0 vCPU-minutes."]}}